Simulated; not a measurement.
{"material": "amorphous Sb₅₂Ge₁₈Te₂₀Se₁₀", "family": "selector and phase-change alloys", "design": {"base": "Sb", "second": "Se", "second_percent": 10, "third": "Te", "third_percent": 20, "fourth": "Ge", "fourth_percent": 18}, "nominal_atomic_percent": {"Ge": 18.0, "Sb": 52.0, "Se": 10.0, "Te": 20.0}, "method": "A learned potential (a NEP) cooled 6 melts of about 100 atoms (starting temperature 1200 K) at 0.7 to 2.1 K/ps, under 0.3 GPa, and another, PET-MAD, annealed them. r²SCAN+rVV10 then relaxed each glass's atoms and volume at 0 K. The melts were cooled under a load, which was chosen to bring six trial glasses near their measured densities. So fast a quench leaves more disorder than a real glass has, and the composition may really crystallise or unmix. The cells were relaxed in r²SCAN+rVV10 at one k-point, without spin, first by VASP and then more tightly by our DFT code, which moved a cell's atoms by up to 0.30 Å. The density, the neighbours, the spectrum and HSE06's levels are our DFT code's, of the cells as it left them. The moduli, the formation energy and any dielectric constant are VASP's, of the cells as VASP had left them. A cell counts as relaxed if no force is over 0.15 eV/Å. A learned potential proposes how the ions follow a strain or a field, and directions in which it slides are pinned. That can leave one cell's modulus a fifth too high. The moduli are Voigt's averages, an upper bound. Neighbours are counted within 0.4 Å of the sum of their covalent radii but not across four-membered rings, and their means are over the atoms. The mean bond length averages each kind of bond's median. The formation energy is from the elements' crystals and molecules, whose runs had their own cutoff and k-meshes, with no correction. The electrons' responses are plain r²SCAN's. The spectrum is our DFT code's, of independent electrons on a 2×2×2 mesh, with the empty bands raised by HSE06's shift. Tauc's line is fitted where α is 100,000 to 400,000 per cm. The index is at 1550 nm, from that spectrum alone. The index leaves out the defects' absorption, below the Tauc gap or under 0.25 eV in r²SCAN. A nearly gapless cell's index can be a fifth from the others'. The gap between a cell's HSE06 levels is left out where its gap at Γ in r²SCAN+rVV10 is under 0.25 eV, as such a cell may have a lower state with spin. In plain r²SCAN the mean gap of the cells whose HSE06 gaps are given is 0.39 eV at Γ, but 0.15 eV on the spectrum's mesh, so a gap at Γ can overstate a cell's band gap.", "check_against_measurements": {"summary": "Against measurements on chalcogenide films and glasses, this method's mean error, and its root-mean-square error in a change, were: density 3% low and 4% (32 cases, and 1 with no value); Young's modulus 14% low and 20% (32 cases); index 7% high and 11% (18 cases); dielectric constant κ 4% high and 24% (8 cases, and 2 with no value); Tauc gap 22% low and 29% (27 cases). Over amorphous materials of all sorts, they were 1% high and 2% for 50 bond lengths, and 1% high and 13% for 53 coordination numbers. Between like materials the Tauc gap did no better than predicting no change. There were too few cases to judge dielectric constant κ. No formation energy or thermal conductivity was compared. The check didn't have our DFT code's relaxation, spectra and levels, so the errors with those are untested.", "properties": {"density": {"bar": "met", "least_change_taken_as_resolved": "10%"}, "Young's modulus": {"bar": "missed, with an error in a change of 20%, against a bar of 13% and 44% for predicting no change", "least_change_taken_as_resolved": "22%"}, "refractive index": {"bar": "missed, with an error in a change of 11%, against a bar of 3.5% and 22% for predicting no change", "least_change_taken_as_resolved": "13%"}, "mean bond length": {"bar": "missed, with an error in a change of 2.7% among films, against a bar of 2% and 22% for predicting no change", "least_change_taken_as_resolved": "4%"}, "mean coordination number": {"bar": "missed, with an error in a change of 13% (15% among films), against a bar of 10% and 69% for predicting no change", "least_change_taken_as_resolved": "17%"}}, "failed": {"Tauc gap, between like materials": "an error in a change of 29%, against a bar of 9% and 24% for predicting no change"}}, "density_g_per_cm3": {"mean": 5.834, "standard_error": 0.03, "cells": 6}, "youngs_modulus_gpa": null, "refractive_index": {"mean": 5.371, "standard_error": 0.096, "cells": 6}, "tauc_gap_ev": {"mean": 0.399, "standard_error": 0.04, "cells": 6}, "mean_coordination": {"mean": 2.967, "standard_error": 0.012, "cells": 6}, "mean_bond_length_angstrom": {"mean": 2.761, "standard_error": 0.003, "cells": 6}, "formation_energy_ev_per_atom": {"mean": 0.049, "standard_error": 0.004, "cells": 6}, "reuss_lower_bound_on_youngs_modulus_gpa": null, "neighbours": {"Ge": {"Ge": {"number": 0.796, "median_distance_angstrom": 2.49}, "Sb": {"number": 1.824, "median_distance_angstrom": 2.697}, "Se": {"number": 0.444, "median_distance_angstrom": 2.422}, "Te": {"number": 0.815, "median_distance_angstrom": 2.653}}, "Sb": {"Ge": {"number": 0.631, "median_distance_angstrom": 2.697}, "Sb": {"number": 1.712, "median_distance_angstrom": 2.908}, "Se": {"number": 0.24, "median_distance_angstrom": 2.643}, "Te": {"number": 0.551, "median_distance_angstrom": 2.873}}, "Se": {"Ge": {"number": 0.8, "median_distance_angstrom": 2.422}, "Sb": {"number": 1.25, "median_distance_angstrom": 2.643}}, "Te": {"Ge": {"number": 0.733, "median_distance_angstrom": 2.653}, "Sb": {"number": 1.433, "median_distance_angstrom": 2.873}}}, "spectrum": {"note": "Near and below the gap it includes the defect states that so fast a quench leaves. There one cell's transition can dominate, and so coarse a mesh can exaggerate it. Points that those lowest transitions dominate are left out.", "photon_energy_ev": [0.9, 1.4, 1.9, 2.4, 2.9, 3.4], "epsilon_2": [12.813, 19.192, 22.322, 22.182, 20.667, 17.915]}, "each_cells_hse06_gap_between_levels_at_gamma_ev": [0.538, 0.444, 0.448, 0.744, 0.578, null], "hse06_shift_of_the_spectrum_ev": 0.213, "each_cells_refractive_index": [5.552, 5.293, 5.041, 5.207, 5.669, 5.505], "notes_on_the_results": {"why_null": "Values of youngs_modulus_gpa and reuss_lower_bound_on_youngs_modulus_gpa that aren't known to be sound are left out.", "remarks": ["1 of the 6 melts showed Bragg peaks at first, and ended amorphous only when cooled again, faster.", "Cell 1 gave no response to a field. As VASP had left it, its gap in r²SCAN is under 0.25 eV, which is too narrow for a finite field.", "Cell 2 gave no response to a field. As VASP had left it, its gap in r²SCAN is under 0.25 eV on the spectrum's finer mesh, which is too narrow for a finite field, and its response is left out.", "Cell 3 gave no response to a field. The electrons didn't reach self-consistency.", "Cell 4 gave no response to a field. The electrons didn't reach self-consistency.", "HSE06's highest filled and lowest empty levels at Γ may be a defect's.", "HSE06's shift is how much further apart it puts the six levels on each side of the gap, on average, than r²SCAN does.", "Tauc's line is fitted to the cells' mean r²SCAN spectrum of independent electrons, raised by HSE06's shift, where α is 100,000 to 400,000 cm⁻¹.", "The cells that have a spectrum have a mean density of 5.834 g/cm³.", "These cells' mean spectrum absorbs at the index's wavelength (α is about 90,000 cm⁻¹), so that figure is the real part."]}, "run_times": ["melt and quench on a learned NEP in LAMMPS, and an anneal on PET-MAD-S 1.6, 6 runs (100 atoms): 967 to 1,305 s each on 4 vCPUs (AMD EPYC).", "r²SCAN+rVV10 relaxation in our DFT code, 6 runs (100 atoms): 62 to 179 s each on 8 vCPUs (AMD EPYC).", "r²SCAN optical spectrum and HSE06 levels in our DFT code, 6 runs (100 atoms): 118 to 520 s each on 16 vCPUs (AMD EPYC, Intel Xeon)."]}